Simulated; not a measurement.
{"formula": "BaMgSi", "space_group": "P4/nmm", "property": "relaxed structure and formation energy", "method": {"name": "r²SCAN", "program": "dft", "known_error": "On alloys and other crystals with few anions or none in our tests, it missed measured formation enthalpies by 0.05 eV per atom and volumes by 1.5% on average."}, "notes": ["A learned potential took the relaxation's first steps, and DFT finished it. No distortion of lower symmetry was looked for, except any that an order of spins or orbitals brings, so the crystal may be unstable against one.", "The hull is built from a list of measured and predicted phases of these elements, in the same method. Most of those were relaxed by a learned potential and then loosely by DFT, which in a few left the potential's cell as it was.", "The states at the Fermi level are averaged over about 0.1 eV.", "The formation energy is relative to bcc Ba, hcp Mg and diamond Si."], "caution": "Some of these results are doubtful; see the notes after them.", "structure": {"origin_choice": 2, "cell": {"a": 4.65, "c": 7.872}, "sites": [["Ba", "2c", 0.25, 0.25, 0.3382], ["Mg", "2a", 0.75, 0.25, 0], ["Si", "2c", 0.25, 0.25, 0.7976]], "relaxed_in": "r²SCAN", "before_relaxation": {"source": "a measured one from the Crystallography Open Database", "space_group": "P4/nmm", "origin_choice": 2, "cell": {"a": 4.61, "c": 7.87}, "sites": [["Ba", "2c", 0.25, 0.25, 0.339], ["Mg", "2a", 0.75, 0.25, 0], ["Si", "2c", 0.25, 0.25, 0.794]]}}, "values": {"formation_energy_eV_per_atom": -0.477, "energy_above_hull_meV_per_atom": 0, "cohesive_energy_eV_per_atom": 3.28, "band_gap_eV": 0.0, "states_at_fermi_level_per_eV_per_atom": 0.08, "unenhanced_sommerfeld_coefficient_mJ_per_K2_per_mol_of_atoms": 0.2, "density_g_per_cm3": 3.7, "volume_Å3_per_atom": 28.37, "magnetic_order": "none", "dimensions_of_bonding": 3, "is_polar": false, "nearest_neighbours_Å": {"Mg–Si": 2.82, "Ba–Si": 3.46}, "neighbours": {"Ba": "5 Si (4 at 3.46 and 1 at 3.62 Å), 4 Mg at 3.53 Å and 4 Ba at 4.16 Å [1 more Si at 4.26 Å]", "Mg": "4 Si at 2.82 Å, 4 Mg at 3.29 Å and 4 Ba at 3.53 Å", "Si": "4 Mg at 2.82 Å and 5 Ba (4 at 3.46 and 1 at 3.62 Å) [1 more Ba at 4.26 Å]"}, "lowest_mixture_of_other_formulas": [{"formula": "BaMg2Si2", "space_group": "I4/mmm", "share_of_atoms": 0.576, "formation_energy_eV_per_atom": -0.403, "structure_is_from": "the Materials Project"}, {"formula": "Ba2Si", "space_group": "Pnma", "share_of_atoms": 0.309, "formation_energy_eV_per_atom": -0.448, "structure_is_from": "the Materials Project"}, {"formula": "Ba2Mg17", "space_group": "R-3m", "share_of_atoms": 0.115, "formation_energy_eV_per_atom": -0.068, "structure_is_from": "the Materials Project"}], "energy_above_that_mixture_meV_per_atom": -98}, "measured": ["Measured at an unlisted temperature: a = 4.610 Å and c = 7.870 Å (Zeitschrift für Kristallographie 171, 23, 1985; COD 9008329). The relaxed volume is 1.8% larger. In the measured cell, the relaxed fractional coordinates put every atom within 0.03 Å of its measured place.", "Measured: density 3.76 g/cm³ (anti-PbFCl type, from cell volume, X-ray).", "Measured: density 3.81 g/cm³ (anti-PbFCl type, directly measured density).", "Measured: volume 27.88 Å³/atom (diffraction)."], "notes_on_the_results": {"notes": ["Learned potentials relaxed some other structures of this formula and put them higher, and DFT didn't calculate them, so one may still be lower. The nearest are in space groups Pnma and P6_3/mmc, and are estimated to lie about 50 and 95 meV per atom higher.", "The relaxed crystal is itself among the listed phases, one from the Materials Project, and the Materials Project or the COD lists a sample in its space group.", "No moments survive from a start with parallel spins.", "It has no gap, as the valence and conduction bands overlap, by at least 0.44 eV."]}, "run_times": {"relaxation_and_ground_state": ["r²SCAN single point, 4 runs (6 atoms): from 2 s (192 k-points, light settings) to 17 s (192 k-points, spin-polarised, light settings) on 4 vCPUs (AMD EPYC), summing to 42 s.", "r²SCAN relaxation (6 atoms, 216 k-points, 5 steps): 35 s on 4 vCPUs (AMD EPYC).", "r²SCAN single point with band energies, 3 runs (6 atoms, 294 k-points): from 4 s (bands at 16 k-points) to 18 s (bands at 144 k-points) on 4 vCPUs (AMD EPYC), summing to 30 s.", "r²SCAN single point with band energies (6 atoms, 294 k-points, bands at 404 k-points): 5 s on 16 vCPUs (AMD EPYC).", "Together these used 8.5 vCPU-minutes."]}}